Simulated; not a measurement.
{"formula": "Cu(O2)F3", "space_group": "P2/m", "property": "altermagnetism and spin splitting", "method": {"name": "r²SCAN+rVV10", "program": "dft", "known_error": "Its classing of a given order agreed with a second analysis for all 137 antiferromagnets in our tests, so it is as sure as the calculated order and structure."}, "notes": ["The remaining notes are on the crystal's structure and ground state.", "Without a U, the gap in r²SCAN+rVV10 of a compound with moments on an open d shell can be several times too narrow.", "r²SCAN+rVV10 can choose the wrong magnetic order, or give one to a crystal that really has none."], "structure": {"cell": {"a": 3.765, "b": 2.898, "c": 6.65, "beta": 96.1}, "sites": [["Cu", "1a", 0, 0, 0], ["O", "2m", 0.3454, 0, 0.5116], ["F", "1d", 0.5, 0, 0], ["F", "2n", 0.0374, 0.5, 0.1875]], "relaxed_in": "r²SCAN+rVV10", "starting_structure": "a calculated one from the Alexandria database"}, "values": {"is_altermagnet": false, "largest_spin_moment_within_a_sphere_μB": 1.09}, "ground_state": {"method": "r²SCAN+rVV10", "program": "dft", "energy_above_hull_meV_per_atom": 26, "magnetic_order": "antiferromagnetic"}, "notes_on_the_results": {"notes": ["In the calculated order, spins are opposed in all of the Cu–Cu pairs at 2.90 Å and in all at 3.76 Å. The real crystal's pattern can be another.", "It isn't an altermagnet, since a translation takes one spin's atoms to the other's, which makes the two spins' bands the same at every k-point. None of the orders that were searched is one.", "The remaining notes are on the crystal's structure and ground state.", "The crystal's relaxation began in space group P-1 with 6 atoms in the primitive cell, and ended within 0.03 Å of the higher symmetry of space group P2/m."]}}